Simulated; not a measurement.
{"formula": "CeZnPN", "space_group": "R-3m", "property": "spin–orbit splittings at the band edges", "method": {"name": "r²SCAN with spin–orbit coupling", "program": "dft", "known_error": "In our tests on 11 semiconductors with no atom heavier than tellurium, r²SCAN's split-off energies were typically 5% under the measured ones (in Carrier and Wei, arXiv:cond-mat/0403409), while its gaps are usually too narrow, and its spin splittings have had only one test against measurement (Sakano et al., arXiv:1205.3005)."}, "notes": ["The bands, and so the gap, were made self-consistent with spin–orbit coupling, with no atom moved.", "The crystal has an inversion, which with time reversal keeps every level twofold, so no band's spins are split.", "Coordinates of k are in the reciprocal axes of the conventional cell."], "structure": {"cell": {"a": 3.938, "c": 30.756}, "sites": [["Ce", "6c", 0, 0, 0.1209], ["Zn", "6c", 0, 0, 0.3033], ["P", "6c", 0, 0, 0.386], ["N", "6c", 0, 0, 0.1948]], "relaxed_in": "r²SCAN", "starting_structure": "a calculated one, made by putting other elements into a structure from the Materials Project or the Crystallography Open Database and relaxing it with the learned potential PET-OMat"}, "values": {"r²SCAN_gap_without_the_coupling_eV": 0.61, "r²SCAN_gap_with_the_coupling_eV": 0.59, "valence_top_at": "zone-boundary point k = (0, 0, 1.5)", "conduction_bottom_at": "Γ", "valence_spin_splitting_meV": 0, "valence_spin_splitting_coefficient_α_eV_Å": 0, "conduction_spin_splitting_meV": 0, "conduction_spin_splitting_coefficient_α_eV_Å": 0}, "ground_state": {"method": "r²SCAN", "program": "dft", "energy_above_hull_meV_per_atom": 0, "magnetic_order": "none"}, "notes_on_the_results": {"notes": ["Without the coupling, neither edge is a threefold level that lies clear of the other bands, so no split-off energy is given.", "The remaining notes are on the crystal's structure and ground state.", "At its size, the gap in r²SCAN is typically 20 to 40% too narrow, by our tests, and can be under half the real one."]}, "run_times": {"this_property": ["r²SCAN+SOC single point with band energies (8 atoms, 121 k-points, with a search for the band edges over many further k-points): 8 s on 16 vCPUs (AMD EPYC)."]}}